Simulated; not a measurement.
{"formula": "MnTaTe4", "space_group": "P2/m", "property": "magnetocrystalline anisotropy and orbital moments", "method": {"name": "r²SCAN with spin–orbit coupling, in the projected form, by second variation, summed by tetrahedra", "program": "dft", "known_error": "On 20 ferromagnetic metals in our tests, given their measured structures and orders, it had the measured easy direction for 16 and the anisotropy constant within a factor of two for 10, but another order can reverse its sign. r²SCAN has no unique form for spins that can tilt. On 60 random magnets with small cells, in the DFT code but with smearing, older PAW data and coarser k-meshes, the spin–orbit part in its multicollinear form, which we trust less, differed from the projected form's by a median of 21%, and had the other sign for 6. In the projected form, second variation came within 10% of self-consistent runs for 56 of the 58 of those that had both."}, "notes": ["The anisotropy field is 2K/M, the magnetic hardness is √(K/μ₀M²), and the bound on the energy product is for a coercivity as large as that field.", "With so heavy an element, second variation can be a third off a self-consistent result.", "The anisotropy is for 0 K, and includes the dipolar energy. We haven't tested the orbital moments against measurements.", "An element's sites are numbered as they come in the structure.", "The remaining notes are on the crystal's structure and ground state.", "r²SCAN+rVV10 can give a metal moments that are too large, or that the real one lacks, and can choose the wrong order."], "values": {"anisotropy_constant_MJ_per_m3": 0.54, "anisotropy_energy_meV_per_magnetic_atom": 0.56, "easy_axis": "[0.26 0 1]", "hard_axis": "[1 0 −0.28]", "direction_is_clear_of_the_k_point_error": true, "anisotropy_field_T": 4.8, "magnetic_hardness_parameter": 2.93, "bound_on_the_energy_product_kJ_per_m3": 16, "spin_magnetisation_T": 0.28, "orbital_moments_μB": {"spins along [0.26 0 1]": {"Mn": 0.055, "Ta": -0.046, "Te1": 0.01, "Te2": 0.028}, "spins along b": {"Mn": 0.048, "Ta": -0.035, "Te1": 0.024, "Te2": 0.021}}}, "structure": {"cell": {"a": 6.797, "b": 3.797, "c": 6.497, "beta": 90.47}, "sites": [["Mn", "1a", 0, 0, 0], ["Ta", "1e", 0.5, 0.5, 0], ["Te", "2m", 0.3364, 0, 0.2622], ["Te", "2n", 0.1648, 0.5, 0.7531]], "relaxed_in": "r²SCAN+rVV10", "starting_structure": "a calculated one from the Alexandria database"}, "ground_state": {"method": "r²SCAN+rVV10", "program": "dft", "energy_above_hull_meV_per_atom": 43, "magnetic_order": "ferromagnetic"}, "notes_on_the_results": {"notes": ["Spin–orbit coupling is added to the collinear state by second variation. In r²SCAN the spin moments within atomic spheres are Mn 3.91, Ta 0.33, Te1 −0.08, Te2 −0.10 μB. The magnetic atoms are taken to be those of Mn.", "The easiest direction is [0.26 0 1]. Spins along b cost 0.56 meV per magnetic atom more, and along [1 0 −0.28], the hardest, 2.21. The barrier between the first two is K = 0.54 MJ/m³, to within about 0.07 from the k-points and how they are summed.", "In meV per magnetic atom, the energy along b less that along [0.26 0 1] is made of +0.74 from spin–orbit coupling in second variation with smearing, −0.14 from removing the smearing and −0.04 from the dipolar fields between the atoms (without a sample's shape). Half the change in each element's spin–orbit energy is Mn −0.18, Ta +0.31, Te +0.65. That splits what two elements cause together equally between them, and would add up to the first part if second order were exact.", "Orbital moments are means over a site's atoms, projected on orthogonalised (Löwdin) atomic orbitals, in second variation, and positive where parallel to the atom's spin.", "The dipolar part is summed over the spin density of the run without spin–orbit coupling. It leaves out each atom's field on itself, taking an atom to be all the points that lie nearest to it.", "In its projected form, r²SCAN sees the spin density only along the direction that is being tested, so a tilt of the spins away from that direction has no exchange field.", "The finest k-mesh has 5,832 points. The directions' energies are summed on it by tetrahedra, which have no smearing but converge more slowly with the k-mesh. The density, the spin and orbital moments and the elements' shares have a Gaussian smearing of 0.1 eV. The PAW data and the cutoff, of 528 eV, are the defaults of the DFT code."]}, "run_times": {"this_property": ["r²SCAN single point (6 atoms, 216 k-points, spin-polarised): 30 s on 4 vCPUs (Intel Xeon).", "NumPy and SciPy, dipolar sum over the spin density: 4 s on 4 vCPUs (Intel Xeon).", "r²SCAN single point with force-theorem magnetic anisotropy, continued from the converged state, 2 runs (6 atoms, 216 k-points, spin-polarised): 4.0 min (1,728-point k-mesh for the non-self-consistent bands) and 9.4 min (5,832-point k-mesh for the non-self-consistent bands) on 4 vCPUs (Intel Xeon).", "Together these used 56 vCPU-minutes."]}}